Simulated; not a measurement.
{"formula": "NiSiAsO", "space_group": "P4/nmm", "property": "optical response and colour of a metal", "method": {"name": "r²SCAN", "program": "dft", "known_error": "In our tests on 21 metals, its reflectance near 633 nm missed the measured one by 4 percentage points in the median, but by 19 to 28 in copper, TiN and AuAl₂, and in an earlier test by 38 in VN."}, "notes": ["The spectrum is that of independent particles, without local fields or spin–orbit coupling. The free electrons' damping isn't calculated, but taken as 0.1 eV. The transitions between bands are smeared by 0.1 eV, and their lifetimes, which would smooth peaks and dips, are left out.", "A reflectance is a flat surface's at normal incidence, and the colour is that of its mirror reflection in daylight. They and ε are means over polarisations. The film is free-standing and has that mean ε, and the sunlight is AM1.5G. The sphere is far smaller than the wavelength, and a value for a range is a mean over photon energy. The dip is the lowest clear local minimum from 390 to 750 nm, and its place is only rough.", "Local fields would change ε most for light polarised perpendicular to its layers.", "The lowest plasmon is taken as the first energy at which ε₁ rises through zero with an ε₂ under 2, or under 5 if that zero is sharp. The strongest peak of energy loss can lie far higher. Over 8 eV ε₁ often grazes zero, so the plasmon can be many eV wide, and another zero could have counted. Its energy hasn't been tested against measurement."], "values": {"unscreened_plasma_energy_of_free_electrons_eV": 3.89, "least_unscreened_plasma_energy_over_polarisations_eV": 1.97, "polarisation_of_plasmon_and_onset": "across c", "lowest_plasmon_eV": 15.9, "interband_onset_eV": null, "reflectance_percent": {"450 nm": 45, "550 nm": 48, "633 nm": 48, "650 nm": 48}, "permittivity_at_633_nm": {"ε1": 4.4, "ε2": 16}, "dip_in_reflectance": {"wavelength_nm": 420, "reflectance_percent": 43}, "interband_ε2": {"0.5 eV": 13, "0.75 eV": 17, "1 eV": 17, "1.25 eV": 15, "1.5 eV": 16, "2 eV": 16, "3 eV": 13, "5 eV": 5.5}, "colour_CIELAB": {"L*": 75, "a*": -1, "b*": 4, "C*": 4}, "sunlight_absorbed_by_an_opaque_piece_percent": 49, "daylight_through_a_10_nm_film_percent": 27, "width_of_hyperbolic_range_eV": 0.17, "absorption_of_a_small_sphere_in_water_um2_per_um3": {"400 to 700 nm": 16, "700 to 1350 nm": 6.0}, "mean_interband_ε2_from_800_to_2500_nm": 16}, "structure": {"origin_choice": 2, "cell": {"a": 3.392, "c": 9.514}, "sites": [["Ni", "2a", 0.75, 0.25, 0], ["Si", "2c", 0.25, 0.25, 0.3964], ["As", "2c", 0.25, 0.25, 0.8298], ["O", "2b", 0.75, 0.25, 0.5]], "relaxed_in": "r²SCAN", "starting_structure": "a calculated one from the Open Quantum Materials Database"}, "ground_state": {"method": "r²SCAN", "program": "dft", "energy_above_hull_meV_per_atom": 782, "magnetic_order": "none"}, "notes_on_the_results": {"notes": ["The free electrons' plasma energy is 3.89 eV (4.6 across c and 2.0 along c). The plasmon is given for light polarised across c, where the crystal conducts best. That polarisation's ε₁ first rises through zero at 1.32 eV, but with an ε₂ of 17 that is too damped to count as a plasmon. The lowest zero that is sharp, or has little loss, is the plasmon at 15.90 eV.", "Up to 8 eV, the mean ε₂ of the transitions between bands has a local peak of 20 at 1.7 eV. For light polarised across c, the ε₂ of the transitions between bands is already over 1 at 0.3 eV, the lowest energy that is looked at, so no onset is given. A clear window, in which it stays under 1 just above the plasmon, is looked for only where the plasmon lies under 5 eV.", "At 633 nm, depending on the polarisation, it reflects 50% across c and 45% along c, a contrast of 4 points by the unrounded values.", "The absorption of a small sphere of it in water has no strong, clear peak between 0.5 and 5 eV, but rises to 89 μm² per μm³ by 5 eV. The sphere's plasmon needs ε₁ near −3.5 and a small ε₂.", "From 0.49 eV to 0.66 eV the crystal is hyperbolic: ε₁ is negative for one polarisation and positive for another, and in both larger in size than ε₂. The loss matters least at 0.56 eV, where ε is −47 + 27i across c and 12 + 6.6i along c. Its lower end is set by the positive ε₁, and just beyond it ε is 7.1 + 7.6i along c. Its upper end is set by the negative ε₁, and just beyond it ε is −23 + 24i across c."]}, "run_times": {"this_property": ["r²SCAN single point with independent-particle optics (8 atoms, 588 k-points, 147-point k-mesh for the optics, 91 bands, k·p interpolation between the k-points): 66 s on 4 vCPUs (Intel Xeon)."]}}